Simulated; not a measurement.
{"formula": "Sc3In", "space_group": "P6_3/mmc", "property": "the elastic constants, and the bulk, shear and Young's moduli, in a hybrid", "method": {"name": "small strains in a hybrid, starting from the crystal as relaxed in r²SCANh", "program": "dft", "run_in": "r²SCANh", "in_general": "The crystal is strained slightly along each independent direction, in the hybrid that relaxed it and its own magnetic order. Each cell's atoms are relaxed on a coarse k-mesh, and r²SCAN's change of stress on a fine one corrects for that, except in a magnetic or correlated insulator, or where a strain nearly closes r²SCAN's gap. The moduli are Hill's means at 0 K. The DFT code relaxes the crystal and each strained cell's atoms, and gives the stresses. Our own scripts combine them and fit the constants.", "caveats": ["Those differ slightly, which adds to the error of any difference between the runs, and can by itself fail a check."]}, "caution": "Some of these results are doubtful; see the notes after them.", "structure": {"cell": {"a": 6.394, "c": 5.222}, "sites": [["Sc", "6h", 0.8305, 0.661, 0.25], ["In", "2c", "1/3", "2/3", 0.25]], "relaxed_in": "r²SCANh", "starting_structure": "a measured one from the Crystallography Open Database"}, "values": {"bulk_modulus_in_GPa": 69, "shear_modulus_in_GPa": 44, "Young's_modulus_in_GPa": 108}, "notes_on_the_results": {"notes": ["The DFT code strained the relaxed crystal in r²SCANh. Its largest moment is 0.47 μB. Its stresses are corrected for a coarse k-mesh by runs of r²SCAN. r²SCAN has next to no gap there, so that correction is rough. With unscreened exchange a metal's shear constants may be further off. HSE06 is poor for d metals. In a magnetic alloy or element, r²SCANh has several states of the d orbitals, and one of lower symmetry may lie below this one. In our tests in HSE06 one did in four of eight such metals, by 0.04 to 0.21 eV per atom.", "Elastic constants in GPa (atoms relaxed under strains of about 2%, x along a and y in the plane of a and b): C₁₁ = 122, C₁₂ = 50.9, C₁₃ = 34.7, C₃₃ = 139, C₄₄ = 49.1.", "A polycrystal, by Hill's mean: bulk modulus 69.3 GPa, shear modulus 43.7 GPa, Young's modulus 108 GPa, Poisson's ratio 0.24.", "With 150 k-points on the coarse mesh in place of 80, the bulk and shear moduli are 69.4 and 44.7 GPa, and single strains' stiffnesses move by up to 5%.", "Held at the hybrid's lattice and not its own, and with its atoms relaxed, r²SCAN gives a bulk modulus of 67.8 GPa and a shear modulus of 42.9 GPa."], "on_the_method": {"caveats": ["The DFT code strained the relaxed crystal in r²SCANh. Its largest moment is 0.47 μB. Its stresses are corrected for a coarse k-mesh by runs of r²SCAN.", "With 150 k-points on the coarse mesh in place of 80, the bulk and shear moduli are 69.4 and 44.7 GPa, and single strains' stiffnesses move by up to 5%.", "r²SCAN has next to no gap there, so that correction is rough. With unscreened exchange a metal's shear constants may be further off. HSE06 is poor for d metals. In a magnetic alloy or element, r²SCANh has several states of the d orbitals, and one of lower symmetry may lie below this one. In our tests in HSE06 one did in four of eight such metals, by 0.04 to 0.21 eV per atom."]}}, "run_times": {"this_calculation": ["r²SCAN relaxation in a fixed cell for the elastic constants, 5 runs (8 atoms, 1,573 k-points, spin-polarised): from 41 s (3 steps) to 11 min (4 steps) on 16 vCPUs, summing to 25 min.", "r²SCANh relaxation in a fixed cell for the elastic constants, 5 runs (8 atoms, 80 k-points, spin-polarised, 3 steps): 2.8 to 5.6 min each on 16 vCPUs, summing to 20 min.", "r²SCAN single point for the elastic constants, 9 runs (8 atoms, spin-polarised): from 10 s (80 k-points) to 22 s (150 k-points) on 4 vCPUs (AMD EPYC), summing to 2.1 min.", "r²SCAN single point for the elastic constants, 5 runs (8 atoms, 1,573 k-points, spin-polarised): 13 to 73 s each on 16 vCPUs (AMD EPYC), summing to 3.0 min.", "r²SCANh single point for the elastic constants, 4 runs (8 atoms, 150 k-points, spin-polarised): 1.7 to 9.3 min each on 16 vCPUs, summing to 20 min.", "Together these used 18 vCPU-hours."]}}